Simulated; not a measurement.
{"formula": "YMgInS4", "space_group": "Imma", "property": "lattice thermal conductivity", "of": {"temperature_K": 600}, "method": {"name": "the phonons' Boltzmann equation with three-phonon, four-phonon and isotope scattering, and wave-like tunnelling between branches, on forces from r²SCAN", "program": "The DFT code, phono3py 4.13 and FourPhonon 1.3, with our own scripts for the force constants", "known_error": "In our test of r²SCAN near 300 K on 7 crystals with such strongly damped phonons, it was typically a factor of 1.4 from the measured value, and mostly too low."}, "notes": ["The crystal is taken as perfectly ordered, and any mixing of its elements on one kind of site, as in a solid solution, would usually lower the conductivity, and greatly if their masses differ widely.", "The conductivity is a mean over directions, for the perfect lattice as it is at 0 K, whether or not that survives to this temperature.", "The force constants were fitted to the forces in 100 randomly displaced supercells, with Born charges found by perturbation theory with r²SCAN.", "The strongest bonds set the cubic forces' share, which says little of a loosely held atom.", "The carriers' medians are weighted by the heat that each mode carries, and that of the free path needn't be the product of the other two. These medians follow whichever modes still carry the heat, so more scattering can raise them.", "Branches are counted from the lowest at each wavevector.", "The phonons' mesh has 630 wavevectors, and a listed mode's share of the heat is that of all its equivalent wavevectors together. The modes nearest Γ also stand for the longer waves that the mesh misses, so their shares, and those of the lowest frequencies, depend on the mesh.", "Tunnelling between branches is in the conductivity, and is left out of the shares of the heat and of the medians.", "An element's sites are numbered in the order in which the structure lists them.", "Wavevectors q are in the reciprocal axes of the conventional cell.", "The remaining notes are on the crystal's structure and ground state.", "The gap in r²SCAN is typically 20 to 30% too narrow, by our tests."], "caution": "Some of these results are doubtful; see the notes after them.", "structure": {"cell": {"a": 7.718, "b": 7.772, "c": 10.917}, "sites": [["Y", "4a", 0, 0, 0], ["Mg", "4c", 0.25, 0.25, 0.25], ["In", "4e", 0, 0.25, 0.6317], ["S", "8h", 0, 0.0213, 0.2485], ["S", "8i", 0.2446, 0.25, 0.0089]], "relaxed_in": "r²SCAN", "starting_structure": "a calculated one from the Alexandria database"}, "values": {"conductivity_W_per_m_K": 3.1, "conductivity_by_axis_W_per_m_K": {"a": 3.2, "b": 3.2, "c": 2.9}, "isotopically_pure_conductivity_W_per_m_K": 3.1, "conductivity_in_100_nm_grains_W_per_m_K": 1.9, "conductivity_by_axis_within_one_100_nm_grain_W_per_m_K": {"a": 2.0, "b": 2.1, "c": 1.7}, "frequency_below_which_heat_is_carried_in_100_nm_grains_cm-1": {"50%": 53, "90%": 143}, "percent_of_heat_by_the_lowest_three_branches_in_100_nm_grains": 69, "lattice_thermal_diffusivity_mm2_per_s": 1.8, "isochoric_heat_capacity_MJ_per_m3_K": 1.73, "heat_carriers": {"median_free_path_nm": 62, "median_speed_km_per_s": 2.9, "median_lifetime_ps": 18, "percent_of_heat_capacity_that_carries_half_the_heat": 0.39}, "frequency_below_which_heat_is_carried_cm-1": {"50%": 40, "90%": 109}, "percent_of_heat_by_frequency_cm-1": {"0 to 20": 14, "20 to 40": 34, "40 to 60": 27, "60 to 80": 9, "80 to 100": 4, "100 to 120": 3, "120 to 140": 2, "140 to 160": 2, "over 160": 4}, "percent_of_heat_by_branch": {"1": 21, "2": 37, "3": 23, "4": 2, "5": 1, "6": 1, "7 to 42": 14}, "modes_that_carry_the_most_heat": [{"branch": 3, "at": "q = (1/9, 0, 1/5)", "equivalent_wavevectors": 4, "frequency_cm-1": 43, "speed_km_per_s": 5.4, "lifetime_ps": 26, "percent_of_heat": 3.4}, {"branch": 3, "at": "q = (1/9, 0, 0)", "equivalent_wavevectors": 2, "frequency_cm-1": 26, "speed_km_per_s": 5.4, "lifetime_ps": 57, "percent_of_heat": 3.3}, {"branch": 2, "at": "q = (1/9, 0, 0)", "equivalent_wavevectors": 2, "frequency_cm-1": 15, "speed_km_per_s": 3.1, "lifetime_ps": 170, "percent_of_heat": 3.3}, {"branch": 2, "at": "q = (1/9, 1/7, 1/5)", "equivalent_wavevectors": 8, "frequency_cm-1": 31, "speed_km_per_s": 3.0, "lifetime_ps": 46, "percent_of_heat": 3.3}, {"branch": 2, "at": "q = (0, 0, 1/5)", "equivalent_wavevectors": 2, "frequency_cm-1": 20, "speed_km_per_s": 3.1, "lifetime_ps": 110, "percent_of_heat": 3.1}, {"branch": 2, "at": "q = (0, 1/7, 0)", "equivalent_wavevectors": 2, "frequency_cm-1": 19, "speed_km_per_s": 3.0, "lifetime_ps": 110, "percent_of_heat": 3.0}, {"branch": 2, "at": "q = (1/9, 1/7, 0)", "equivalent_wavevectors": 4, "frequency_cm-1": 24, "speed_km_per_s": 2.9, "lifetime_ps": 75, "percent_of_heat": 2.9}, {"branch": 3, "at": "q = (0, 1/7, 0)", "equivalent_wavevectors": 2, "frequency_cm-1": 35, "speed_km_per_s": 5.6, "lifetime_ps": 31, "percent_of_heat": 2.8}], "heat_capacity_weighted_anharmonic_linewidth_percent_of_frequency": 4.4, "cubic_forces_at_classical_thermal_displacements_percent_of_harmonic": 29, "four_phonon_percent_of_heat_carrying_phonons_scattering": 13, "tunnelling_percent_of_conductivity": 9}, "ground_state": {"method": "r²SCAN", "program": "dft", "energy_above_hull_meV_per_atom": 28, "magnetic_order": "none"}, "notes_on_the_results": {"notes": ["The conductivity would be 13% higher without four-phonon scattering, and unchanged in the relaxation-time approximation.", "Our own correction for the longest sound waves, which phono3py's mesh samples poorly, gives 15% of the conductivity.", "The grains' walls are taken to scatter every phonon. The conductivity in grains includes 0.29 W/(m K) of tunnelling, which was calculated again with the walls' scattering added to the modes' widths. The values by axis within one grain include tunnelling.", "Tunnelling isn't calculated again for the mean values without four-phonon scattering and with one isotope of each element, but is held at 0.29 W/(m K).", "By the fitted force constants, the lowest optical mode at Γ is 71 cm⁻¹, moving the atoms mostly along c, with 66% of its kinetic energy on Y and 24% on S (24% on S1); and the lowest mode of the waves that double the cell, at q = (1/2, 0, 1/2), is 49 cm⁻¹, with 40% of its kinetic energy on Y, 31% on S (17% on S1 and 14% on S2) and 25% on In. A mode can be low because its atoms are heavy, so these shares needn't show which atom is held most loosely.", "At 600 K its phonons are strongly damped. Heat then also shifts their frequencies, which is left out, and can change the value by a third or more.", "A separate calculation of its harmonic spectrum, by frozen waves, found no imaginary mode at its own wavevectors."]}, "run_times": {"this_property": ["Drawing of randomly displaced supercells: 1 s on 4 vCPUs (AMD EPYC).", "r²SCAN single point, 104 runs: from 6 s (42 atoms, 9 k-points) to 27 s (70 atoms, 12 k-points) on 16 vCPUs, summing to 25 min.", "r²SCAN DFPT permittivity and Born charges with their ground state (14 atoms, 4×4×4 k-mesh, 5×5×5 k-mesh for the density and further k-points of its own for the field's response): 59 s on 16 vCPUs (AMD EPYC).", "phono3py and FourPhonon, phonon Boltzmann transport with three-phonon scattering and randomly sampled four-phonon processes, after a fit of force constants to given forces (14 atoms, 630 three-phonon q-points): 4.0 min on 16 vCPUs (AMD EPYC).", "Together these used 7.9 vCPU-hours."]}}